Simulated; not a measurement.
{"formula": "Ni2HfSn", "space_group": "Fm-3m", "property": "phonon spectrum", "method": {"name": "harmonic phonons by finite displacements in r²SCAN", "program": "The DFT code for the forces and phonopy 4.13 for the interpolation, with our own scripts for the force constants and sums", "known_error": "In our tests on crystals that r²SCAN makes metals without moments, the entropy at 298 K was typically 2% from the measured one and at worst 13% too low (13 crystals), the highest optical frequency at Γ, without any longitudinal shift, typically 4% and at worst 14% (14), and the zone's boundary wasn't tested."}, "notes": ["The force constants are from frozen waves at 6 distinct wavevectors, on a superlattice that is at least 12 Å across.", "The electrons are smeared by 0.15 eV, which weakens any anomaly that comes from the Fermi surface.", "The sums over the modes are given whether or not the crystal survives to each temperature, and leave out anharmonicity, thermal expansion and the electrons' part.", "The k-points can move a metal's low modes far: in our tests a denser mesh raised one by half in one metal, and made a large imaginary one real in another.", "An instability that the Fermi surface causes between the calculated wavevectors could be missed, as could a weak one to a uniform strain.", "The Debye temperature is that of a Debye spectrum with the same mean frequency, and can lie far from the usual one, which rests on the sound waves.", "The dispersion's lines are in the reciprocal axes of the conventional cell, and run from Γ up to the wave that doubles the primitive cell. A point with * is interpolated, which is least sure for the lowest branches, and can make a real mode imaginary.", "The values leave out spin–orbit coupling.", "The remaining notes are on the crystal's structure and ground state.", "A real form can lie above another if it is made at high pressure or temperature. DFT can also misrank two forms, as r²SCAN puts rutile above anatase, and hcp Co above bcc."], "values": {"has_imaginary_modes": false, "highest_frequency_cm-1": 196, "optical_frequencies_at_gamma_cm-1": [112, 112, 112, 161, 161, 161, 176, 176, 176], "frequencies_at_zone_boundary_cm-1": {"X": [52, 52, 94, 106, 106, 123, 140, 140, 148, 184, 196, 196], "L": [82, 82, 84, 84, 108, 119, 155, 157, 157, 176, 182, 182]}, "dispersion_cm-1": {"(ζ, 0, 0)": {"ζ = 0": [0, 0, 0, 112, 112, 112, 161, 161, 161, 176, 176, 176], "ζ = 1/4*": [36, 36, 57, 102, 102, 117, 153, 162, 162, 177, 179, 179], "ζ = 1/2": [68, 68, 81, 81, 104, 125, 131, 158, 158, 181, 187, 187], "ζ = 3/4*": [61, 61, 94, 94, 105, 125, 137, 148, 148, 184, 194, 194], "ζ = 1": [52, 52, 94, 106, 106, 123, 140, 140, 148, 184, 196, 196]}, "(ζ, ζ, 0)": {"ζ = 0": [0, 0, 0, 112, 112, 112, 161, 161, 161, 176, 176, 176], "ζ = 1/4*": [33, 50, 86, 93, 100, 119, 154, 159, 161, 178, 178, 181], "ζ = 1/2": [48, 65, 86, 97, 128, 135, 142, 146, 146, 175, 184, 188], "ζ = 3/4*": [49, 83, 94, 95, 115, 120, 129, 136, 149, 189, 192, 192], "ζ = 1": [52, 52, 94, 106, 106, 123, 140, 140, 148, 184, 196, 196]}, "(ζ, ζ, ζ)": {"ζ = 0": [0, 0, 0, 112, 112, 112, 161, 161, 161, 176, 176, 176], "ζ = 1/8*": [25, 25, 56, 103, 111, 111, 160, 160, 161, 177, 177, 177], "ζ = 1/4*": [48, 48, 90, 105, 106, 106, 157, 158, 158, 178, 179, 179], "ζ = 3/8*": [67, 67, 93, 96, 96, 133, 147, 157, 157, 177, 182, 182], "ζ = 1/2": [82, 82, 84, 84, 108, 119, 155, 157, 157, 176, 182, 182]}}, "density_of_states": {"bin_width_cm-1": 10, "percent_of_modes": [0, 0, 0, 0, 1, 4, 7, 5, 6, 8, 6, 6, 7, 7, 9, 8, 1, 5, 14, 6]}, "mean_frequency_cm-1": 128, "mean_frequency_by_element_cm-1": {"Ni": 123, "Hf": 122, "Sn": 145}, "debye_temperature_of_the_mean_frequency_K": 246, "widest_gap_cm-1": 12, "branch_groups": [{"branches": 9, "range_cm-1": [0, 162], "kinetic_energy_percent": {"Ni": 56, "Hf": 29, "Sn": 15}}, {"branches": 3, "range_cm-1": [174, 196], "kinetic_energy_percent": {"Sn": 55, "Ni": 31, "Hf": 14}}], "zero_point_energy_meV_per_atom": 23.8, "vibrational_free_energy_meV_per_atom": {"50 K": 23, "100 K": 18, "200 K": -6, "298 K": -41, "600 K": -193, "1000 K": -455}, "vibrational_entropy_J_per_K_mol_atoms": {"50 K": 4.9, "100 K": 14.9, "200 K": 29.7, "298 K": 39.1, "600 K": 56.2, "1000 K": 68.9}, "isochoric_heat_capacity_J_per_K_mol_atoms": {"50 K": 9.9, "100 K": 18.7, "200 K": 23.1, "298 K": 24.1, "600 K": 24.7, "1000 K": 24.9}, "isochoric_specific_heat_at_298_K_J_per_g_K": 0.232, "mean_on_site_force_constant_N_per_m": {"Ni": 58, "Hf": 174, "Sn": 163}, "rms_displacement_along_one_axis_at_298_K_Å": {"Ni": 0.113, "Hf": 0.069, "Sn": 0.075}, "rms_displacement_along_one_axis_at_0_K_Å": {"Ni": 0.052, "Hf": 0.03, "Sn": 0.034}}, "measured": ["Measured: Debye temperature 280 K (calorimetric, low-temperature specific heat)."], "structure": {"cell": {"a": 6.227}, "sites": [["Ni", "8c", 0.25, 0.25, 0.25], ["Hf", "4a", 0, 0, 0], ["Sn", "4b", 0.5, 0.5, 0.5]], "relaxed_in": "r²SCAN", "starting_structure": "a measured one from the Crystallography Open Database"}, "ground_state": {"method": "r²SCAN", "program": "dft", "energy_above_hull_meV_per_atom": 71, "magnetic_order": "none"}, "notes_on_the_results": {"notes": ["The zone's boundary is listed only where a wave doubles the cell. The softest mode there has 75% of its kinetic energy on Ni and 18% on Sn, and moves the atoms mostly across the wavevector. Ni moves furthest.", "The remaining notes are on the crystal's structure and ground state.", "Another structure of this formula, one from OQMD in space group P6_3/mmc, lies 25 meV per atom below the crystal."]}, "run_times": {"this_property": ["r²SCAN single point (4 atoms, 3,456 k-points): 12 s on 4 vCPUs (AMD EPYC).", "r²SCAN single point, 11 runs: from 31 s (4 atoms, 3,456 k-points) to 2.6 min (16 atoms, 864 k-points) on 16 vCPUs, summing to 17 min.", "phonopy, phonon spectrum and thermal properties from given force constants (4 atoms): 2 s on 4 vCPUs (AMD EPYC).", "phonopy, phonon density of states from given force constants (4 atoms): 3 s on 4 vCPUs (AMD EPYC).", "phonopy, phonon dispersion from given force constants (4 atoms): 2 s on 4 vCPUs (AMD EPYC).", "Together these used 4.6 vCPU-hours."]}}